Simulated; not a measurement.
{"formula": "SrCaAgAu", "space_group": "F-43m", "property": "relaxed structure and formation energy", "method": {"name": "r²SCAN", "program": "dft", "known_error": "On alloys and other crystals with few anions or none in our tests, it missed measured formation enthalpies by 0.05 eV per atom and volumes by 1.5% on average. Its competing phases and elements may have used any of our builds. Put on one zero, their energies agreed within 0.13 meV per atom in nine of ten, but about one magnetic run in fifty ended in another state."}, "notes": ["A learned potential took the relaxation's first steps, and DFT finished it. No distortion of lower symmetry was looked for, except any that an order of spins or orbitals brings, so the crystal may be unstable against one.", "The values with spin–orbit coupling rest on a further run, with no atom moved. All the others leave it out.", "The hull is built from a list of measured and predicted phases of these elements, in the same method. Most of those were relaxed by a learned potential and then loosely by DFT, which in a few left the potential's cell as it was.", "In our tests the cohesive energies of 22 transition metals missed by 0.4 eV per atom on average, and a compound carries its elements' errors in proportion.", "The states at the Fermi level are averaged over about 0.1 eV.", "The formation energy is relative to fcc Sr (ferromagnetic in r²SCAN, unlike the real metal; the moments lower that metal by about 8 meV per Sr atom), fcc Ca, fcc Ag and fcc Au.", "Our list of phases has no other structure of this formula, so none was compared."], "values": {"formation_energy_eV_per_atom": -0.504, "energy_above_hull_meV_per_atom": 74, "cohesive_energy_eV_per_atom": 3.05, "band_gap_eV": 0.0, "states_at_fermi_level_per_eV_per_atom": 0.69, "unenhanced_sommerfeld_coefficient_mJ_per_K2_per_mol_of_atoms": 1.64, "density_g_per_cm3": 6.83, "volume_Å3_per_atom": 26.3, "magnetic_order": "none", "formation_energy_with_spin_orbit_eV_per_atom": -0.507, "band_gap_with_spin_orbit_eV": 0.0, "states_at_fermi_level_with_spin_orbit_per_eV_per_atom": 0.61, "dimensions_of_bonding": 3, "is_polar": false, "nearest_neighbours_Å": {"Ca–Ag": 3.24, "Ca–Au": 3.24, "Sr–Ag": 3.24}, "neighbours": {"Sr": "4 Ag at 3.24 Å, 4 Au at 3.24 Å and 6 Ca at 3.75 Å", "Ca": "4 Ag at 3.24 Å, 4 Au at 3.24 Å and 6 Sr at 3.75 Å", "Ag": "4 Sr at 3.24 Å and 4 Ca at 3.24 Å", "Au": "4 Ca at 3.24 Å and 4 Sr at 3.24 Å"}, "shortest_distances_of_other_pairs_Å": {"Ag–Au": 3.75}, "lowest_mixture_of_other_formulas": [{"formula": "Sr2Ca3Au4", "space_group": "P2_1/c", "share_of_atoms": 0.45, "formation_energy_eV_per_atom": -0.801, "structure_is_from": "Alexandria"}, {"formula": "SrAg", "space_group": "Pnma", "share_of_atoms": 0.2, "formation_energy_eV_per_atom": -0.289, "structure_is_from": "the Materials Project"}, {"formula": "Ca2AgAu", "space_group": "Pmc2_1", "share_of_atoms": 0.2, "formation_energy_eV_per_atom": -0.586, "structure_is_from": "OQMD"}, {"formula": "SrAg2", "space_group": "Imma", "share_of_atoms": 0.15, "formation_energy_eV_per_atom": -0.287, "structure_is_from": "the Materials Project"}], "energy_above_that_mixture_meV_per_atom": 74}, "structure": {"cell": {"a": 7.494}, "sites": [["Sr", "4a", 0, 0, 0], ["Ca", "4b", 0.5, 0.5, 0.5], ["Ag", "4c", 0.25, 0.25, 0.25], ["Au", "4d", 0.75, 0.75, 0.75]], "relaxed_in": "r²SCAN", "before_relaxation": {"source": "a calculated one from the Alexandria database", "space_group": "F-43m", "cell": {"a": 7.56}, "sites": [["Sr", "4a", 0, 0, 0], ["Ca", "4b", 0.5, 0.5, 0.5], ["Ag", "4c", 0.25, 0.25, 0.25], ["Au", "4d", 0.75, 0.75, 0.75]]}}, "notes_on_the_results": {"notes": ["No lower state came from starting with parallel spins."]}, "run_times": {"relaxation_and_ground_state": ["The learned potential PET-MAD, first guess at the structure, which DFT may not use (4 atoms): 13 s on 4 vCPUs (AMD EPYC).", "r²SCAN single point, 4 runs (4 atoms): from 5 s (7×7×7 k-mesh, light settings) to 6 s (7×7×7 k-mesh, spin-polarised, light settings) on 4 vCPUs (AMD EPYC), summing to 23 s.", "r²SCAN relaxation, 2 runs (4 atoms, 4 steps): 7 s (7×7×7 k-mesh) and 13 s (2,000 k-points) on 4 vCPUs (AMD EPYC).", "r²SCAN single point with band energies (4 atoms, 432 k-points, bands at 83 k-points): 8 s on 4 vCPUs (AMD EPYC).", "r²SCAN single point with density of states (4 atoms, 11×11×11 k-mesh): 11 s on 4 vCPUs (AMD EPYC).", "r²SCAN+SOC single point with density of states (4 atoms, 11×11×11 k-mesh): 12 s on 16 vCPUs (AMD EPYC).", "Together these used 8.2 vCPU-minutes."]}}